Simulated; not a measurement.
{"formula": "CoAl2Cr3S8", "space_group": "R3m", "property": "altermagnetism and spin splitting", "method": {"name": "r²SCAN", "program": "dft", "known_error": "Its classing of a given order agreed with a second analysis for all 137 antiferromagnets in our tests, so it is as sure as the calculated order and structure."}, "notes": ["The remaining notes are on the crystal's structure and ground state.", "r²SCAN's large moments can open a gap in a chalcogenide or pnictide of Fe, Co or Ni that is really a metal, as FeSe is, though a real gap may also be over twice as wide.", "r²SCAN can choose the wrong magnetic order, or give one to a crystal that really has none."], "values": {"is_altermagnet": false, "largest_spin_moment_within_a_sphere_μB": 2.77}, "structure": {"cell": {"a": 7.009, "c": 17.327}, "sites": [["Co", "3a", 0, 0, 0], ["Al", "3a", 0, 0, 0.2532], ["Al", "3a", 0, 0, 0.6356], ["Cr", "9b", 0.1706, 0.8294, 0.4605], ["S", "3a", 0, 0, 0.3851], ["S", "3a", 0, 0, 0.8689], ["S", "9b", 0.1586, 0.8414, 0.7156], ["S", "9b", 0.1777, 0.8223, 0.2107]], "relaxed_in": "r²SCAN", "starting_structure": "a calculated one, made by putting other elements into a structure from the Materials Project or the Crystallography Open Database and relaxing it with the learned potential PET-OMat"}, "ground_state": {"method": "r²SCAN", "program": "dft", "energy_above_hull_meV_per_atom": 0, "magnetic_order": "antiferromagnetic"}, "notes_on_the_results": {"notes": ["In the calculated order, spins are parallel out to 4.08 Å, and opposed in all of the Co–Cr pairs at 4.14 Å. The real crystal's pattern can be another.", "It isn't an altermagnet, since a translation takes one spin's atoms to the other's, which makes the two spins' bands the same at every k-point. None of the orders that were searched is one."]}}